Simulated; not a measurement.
{"formula": "LiTl2RhCl6", "space_group": "P-3m1", "property": "band gap under pressure", "method": {"name": "r²SCAN+rVV10, from cells of slightly less and more volume with the shape and atoms relaxed, at 0 K", "program": "dft", "known_error": "In our tests of r²SCAN on nine mostly stiff crystals without moments, the gap's dE/d ln V was on average 1.0 eV from the measured one and its dE/dP 7 meV per GPa, though a soft crystal's error per GPa can be many times that."}, "notes": ["The slopes leave out spin–orbit coupling, which can change them.", "The remaining notes are on the crystal's structure and ground state.", "In our tests on compounds of Rh, Ir, Pd, Pt or Au with oxygen or a halogen, the gap in r²SCAN+rVV10 was typically 30 to 50% narrower than HSE06's, which may itself be too wide."], "caution": "Some of these results are doubtful; see the notes after them.", "structure": {"cell": {"a": 6.807, "c": 5.9}, "sites": [["Li", "1a", 0, 0, 0], ["Tl", "2d", "1/3", "2/3", 0.2853], ["Rh", "1b", 0, 0, 0.5], ["Cl", "6i", 0.1624, 0.8376, 0.7303]], "relaxed_in": "r²SCAN+rVV10", "starting_structure": "a calculated one, made by putting other elements into a structure from the Materials Project or the Crystallography Open Database and relaxing it with the learned potential PET-OMat"}, "values": {"gap_slope_with_pressure_meV_per_GPa": -36.2, "gap_slope_with_log_volume_eV": 0.75, "least_direct_gap_slope_with_log_volume_eV": 1.22, "hydrostatic_bulk_modulus_GPa": 20.8}, "ground_state": {"method": "r²SCAN+rVV10", "program": "dft", "energy_above_hull_meV_per_atom": 0, "band_gap_eV": 1.85, "band_gap_with_spin_orbit_eV": 1.79, "magnetic_order": "none"}, "notes_on_the_results": {"notes": ["With 2% less and more volume (steps of 0.02 in ln V), and the shape and atoms relaxed, the pressure changes by +0.45 and −0.38 GPa, which is a bulk modulus of 20.8 GPa. Each 1% of volume changes a by 0.28% and c by 0.45%.", "The r²SCAN+rVV10 gap changes by −14 meV when squeezed and by +16 meV when stretched, so dE/d ln V is 0.75 eV and dE/dP is −36.2 meV per GPa.", "The least direct gap changes by −24 meV when squeezed and by +25 meV when stretched, so its dE/d ln V is 1.22 eV and its dE/dP is −58.5 meV per GPa.", "A slope of under 1 eV in the volume is within the method's error, so even its sign is unsure."]}, "run_times": {"this_property": ["r²SCAN+rVV10 relaxation in a fixed cell, 5 runs (10 atoms, 180 k-points): from 4 s (1 step) to 11 s (4 steps) on 16 vCPUs, summing to 35 s.", "r²SCAN+rVV10 single point with band energies, 3 runs (10 atoms, 48 k-points, bands at 53 k-points): 18 to 21 s each on 4 vCPUs (Intel Xeon), summing to 58 s.", "Together these used 13 vCPU-minutes."]}}